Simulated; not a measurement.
{"formula": "Hf3ZrO8", "space_group": "I-42m", "property": "spin–orbit splittings at the band edges", "method": {"name": "r²SCAN with spin–orbit coupling", "program": "dft", "known_error": "In our tests on 11 semiconductors with no atom heavier than tellurium, r²SCAN's split-off energies were typically 5% under the measured ones (in Carrier and Wei, arXiv:cond-mat/0403409), while its gaps are usually too narrow, and its spin splittings have had only one test against measurement (Sakano et al., arXiv:1205.3005)."}, "notes": ["The bands, and so the gap, were made self-consistent with spin–orbit coupling, with no atom moved.", "Coordinates of k are in the reciprocal axes of the conventional cell.", "The remaining notes are on the crystal's structure and ground state.", "The gap in r²SCAN is typically 20 to 30% too narrow, by our tests."], "values": {"r²SCAN_gap_without_the_coupling_eV": 5.04, "r²SCAN_gap_with_the_coupling_eV": 5.04, "valence_top_at": "zone-boundary point k = (0, 0, 1)", "conduction_bottom_at": "Γ", "valence_spin_splitting_meV": 0, "conduction_spin_splitting_meV": 0, "conduction_spin_splitting_coefficient_α_eV_Å": "under 0.05"}, "structure": {"cell": {"a": 5.067, "c": 10.419}, "sites": [["Hf", "2a", 0, 0, 0], ["Hf", "4d", 0, 0.5, 0.25], ["Zr", "2b", 0, 0, 0.5], ["O", "8i", 0.2487, 0.2487, 0.0985], ["O", "8i", 0.2498, 0.2498, 0.3478]], "relaxed_in": "r²SCAN", "starting_structure": "an ordered model of a disordered alloy, made by putting other elements into a structure from the Materials Project or the Crystallography Open Database and relaxing it with the learned potential PET-OMat"}, "ground_state": {"method": "r²SCAN", "program": "dft", "energy_above_hull_meV_per_atom": 43, "magnetic_order": "none"}, "notes_on_the_results": {"notes": ["Without the coupling, neither edge is a threefold level that lies clear of the other bands, so no split-off energy is given.", "Spins at the valence edge: the band's two branches lie within 1 meV of each other. At the zone-boundary point k = (0, 0, 1) the level is fourfold, or nearly, so no one linear coefficient describes it.", "Spins at the conduction edge: the band's two branches lie within 1 meV of each other. Near Γ they have no splitting that is linear in k, or one with a coefficient under 0.05 eV Å."]}, "run_times": {"this_property": ["r²SCAN+SOC single point with band energies (12 atoms, 75 k-points, with a search for the band edges over many further k-points): 25 s on 16 vCPUs (AMD EPYC)."]}}